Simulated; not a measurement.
{"formula": "Ge(TeO3)2", "space_group": "P2_1/c", "property": "point defect", "of": {"defect": "Pm on Te's site"}, "method": {"name": "r²SCAN supercell at one k-point, searched from several starting structures in PBEsol, corrected for its size, and set against HSE06's band edges, with the 4f electrons of Pm held in the core, as many as Pm³⁺ has", "program": "VASP 6.6.1, with our DFT code for the band edges and the permittivity, and pydefect 0.10.1 for the correction", "known_error": "This sort of defect wasn't checked systematically, but donors' levels deeper than 0.1 eV were 0.4 eV from measured ones on average, and anion vacancies' 0.6 eV; any level at which the 4f shell of Pm gains or loses an electron is missing, and so is any charge that needs one; formation energies were 0.5 eV off for Schottky and Frenkel pairs, nearly all in halides, and a like calculation of neutral oxygen vacancies was 0.8 eV off."}, "notes": ["Charges from +3 to −1 were calculated, in a supercell of 72 atoms whose images lie 10.5 Å apart. There, at one mean-value k-point, away from Γ, VASP relaxed 19 defect structures with PBEsol, and then, with r²SCAN, the best at each charge that the defect held. A relaxation stops, often at its first step in the second functional, once it is predicted to gain under 4 meV more in the first or 8 meV in the second, and that gain is counted. One that runs out of steps may have up to 50 meV left. The size correction (after Kumagai and Oba) uses a static permittivity of 7.6 to 9.2 by axis.", "Each charge's spin was chosen at a k-point that splits degenerate levels, and in PBEsol unless another came close there, so a higher one may be the true one. This Pm has no valence electron left to give once the defect's charge is −1, so at +1 the further holes are on the host's atoms. Only the nearest neighbours are listed, so longer bonds may be left out. HSE06 often makes so wide a gap too narrow, by a few tenths of an eV or, in the widest, by over 2 eV, so levels may lie further from one edge or both than is given, and one just inside the true gap may be missed. The edges' error also passes into the formation energies of charged states, and of those with a shallow or localised carrier.", "The remaining notes are on the crystal's structure and ground state.", "The gap in r²SCAN is typically 20 to 30% too narrow, by our tests."], "caution": "Some of these results are doubtful; see the notes after them.", "structure": {"cell": {"a": 5.249, "b": 7.129, "c": 8.955, "beta": 124.51}, "sites": [["Ge", "2a", 0, 0, 0], ["Te", "4e", 0.3, 0.1565, 0.7804], ["O", "4e", 0.1867, 0.0877, 0.2383], ["O", "4e", 0.2742, 0.7076, 0.588], ["O", "4e", 0.2882, 0.1477, 0.9887]], "relaxed_in": "r²SCAN", "starting_structure": "a measured one from the Crystallography Open Database"}, "values": {"host_band_gap_eV": 5.38, "stable_charges": [2, 1, -1], "further_charges_may_be_stable": true, "transition_levels": [{"charges": "+2/+1", "above_valence_band_eV": 1.29, "below_conduction_band_eV": 4.09}, {"charges": "+1/-1", "above_valence_band_eV": 1.64, "below_conduction_band_eV": 3.74}], "formation_energy_with_fermi_level_at_valence_band_top_eV": {"+2": 0.8, "+1": 2.09, "0": 3.82, "-1": 5.36}, "formation_energy_with_fermi_level_in_mid_gap_eV": 2.67, "growth_for_these_energies": {"favours_the_defect": "most", "chemical_potentials_from_elements_at_0_K_eV": {"Pm": -8.65, "Te": -1.03}, "in_equilibrium_with": ["O₂ gas at 1000 K and 1 bar", "solid GeO₂ from the Materials Project", "solid Pm₂Te₄O₁₁ (structure by analogy)"]}, "unpaired_electrons_outside_4f_shells": {"+2": 1, "+1": 0, "-1": 0}, "capture_of_a_carrier": {"charge_before": 0, "captures": "electron", "zero_phonon_line_eV": 3.84, "relaxation_energy_eV": 1.23, "mean_phonon_energy_meV": 49, "huang_rhys_factor": 25.0, "classical_barrier_to_nonradiative_capture_eV": 1.38, "emission_peak_if_radiative_eV": 2.61, "emission_width_at_300_K_eV": 0.67}}, "ground_state": {"method": "r²SCAN", "program": "our DFT code", "energy_above_hull_meV_per_atom": 0, "magnetic_order": "none"}, "notes_on_the_results": {"notes": ["Aligned by the mean electrostatic potential, HSE06's valence-band top lies 0.62 eV below r²SCAN's, and its conduction-band bottom 0.30 eV above r²SCAN's, whose gap is 4.46 eV with the supercell's settings. These values leave out spin–orbit coupling, which narrows the ground state's gap by 0.09 eV. Unless it is said below, a deep level stays put while those edges move, so its depth changes by that edge's shift.", "The level (+1/−1) takes more than one electron at once, but there the charge 0 lies 0.10 eV higher, so near that a negative U isn't shown.", "At a charge of −1, it has 3 O at 2.19 to 2.28 Å, where Te had 3 O at 1.89 Å. At a charge of +1, it has 5 O at 2.28 to 2.55 Å, where Te had 3 O at 1.89 Å, and lies 0.7 Å off the site, and one O atom has moved 1.0 Å off its site, and two O have formed a bond of 1.46 Å. At a charge of +2, with one unpaired electron and 91% of the atoms' spin on two O, it has 6 O at 2.25 to 2.60 Å, where Te had 3 O at 1.89 Å, and lies 1.0 Å off the site, and one O atom has moved 1.1 Å off its site, and two O have formed a bond of 1.34 Å. At a charge of +3, with two unpaired electrons and 90% of the atoms' spin on two O, it has 6 O at 2.22 to 2.68 Å, where Te had 3 O at 1.89 Å (of which 1 O is now 3.04 Å away), and lies 1.1 Å off the site, and one O atom has moved 1.4 Å off its site, and two O have formed a bond of 1.26 Å.", "At a charge of 0 the defect can capture an electron from the conduction-band bottom, which frees 3.84 eV. The atoms then move, by 4.6 amu^½ Å in mass-weighted distance, and give 1.23 eV to phonons, so the emission peaks at 2.61 eV. Of that relaxation, 0.31 eV is the correction for the cell's size, mostly for the ions' polarisation beyond it. The motion and its forces are only those within the cell. By the forces that set off that motion, the phonons' mean energy is 49 meV, and so the Huang–Rhys factor is 25. That makes the band 0.58 eV wide at half its height in the cold, and 0.67 eV at 300 K. The two states' parabolas cross 1.4 eV up, which is the classical barrier to capture without light. Any error in HSE06's gap passes into these energies. This capture is at the level (0/−1), 1.54 eV above the valence-band top and 3.84 eV below the conduction-band bottom. That isn't among the levels above, since the state at a charge of 0 misses being stable by 0.10 eV where it comes nearest. In that state, with one unpaired electron and 78% of the atoms' spin on one O, it has 4 O at 2.19 to 2.56 Å, where Te had 3 O at 1.89 Å, and lies 0.4 Å off the site. Stiff modes rule the phonons' mean energy, so the Huang–Rhys factor is a lower bound. This isn't the light of a transition within Pm's own d or f shells, which wasn't calculated. The electron is taken from its band's edge, though by this method it first traps itself in this crystal, by 0.77 eV, which would lower the zero-phonon line by as much. In our tests in GaN, this method's emission peaks were 0.15 to 0.9 eV too low.", "At a charge of +3 at least one starting structure didn't settle, or rearranged the whole cell, and is left out. The 4f electrons of Pm are held in the core, so any band edge, level or trapping that they would bring is left out.", "At a charge of +3 the last hole lies on the host, is repelled by the defect, and is bound by less than the valence-band top moves from r²SCAN to HSE06, so that charge isn't counted. Whether a charge more positive than +2 is stable isn't known, since that turns on an energy that this method can't give.", "These numbers aren't settled, and are only for information. With the Fermi level at the valence-band top, the formation energy came out at 0.23 eV at a charge of +3. Counted from the valence-band top, the runs put the level (+3/+2) at 0.57 eV.", "O₂ is taken as no richer than at 1000 K and 1 bar, and all else is at 0 K. With the Fermi level less than 0.02 eV below the conduction-band bottom its energy is below zero, so it would form until it had pushed the Fermi level back. The supercell's shape and volume were held, and the strain around this Pm reaches its images, so the formation energies may be too high or too low."]}, "run_times": {"this_property": ["Our DFT code, r²SCAN single point (18 atoms, 36 k-points): 9 s on 4 vCPUs (AMD EPYC).", "Our DFT code, HSE06 single point with band energies (18 atoms, 24 k-points, bands at 4 k-points): 73 s on 16 vCPUs (AMD EPYC).", "Our DFT code, r²SCAN single point with band energies (18 atoms, 64 k-points, bands at 4 k-points): 19 s on 4 vCPUs (AMD EPYC).", "Our DFT code, r²SCAN DFPT Γ-point phonons, permittivity and Born charges with their ground state (18 atoms, 36 k-points, further k-points of its own for the field's response): 38 s on 16 vCPUs (AMD EPYC).", "pydefect, finite-size charge corrections, 23 runs: 1 to 3 s each on 4 vCPUs, summing to 48 s.", "Its runs, timed or not, include those on the perfect crystal, and any on an element, but not those behind its hull of competing phases."]}}